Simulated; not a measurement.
{"series": "Decomposition of Al(CH3)2(L) in the gas", "what_changes": "the ligand L", "about": "These values are gathered from the members' own records, and the series may have further members that aren't given here. A pair of members is compared in the methods that have both. The methods disagree on it if two put it in opposite orders, each by more than any stated margin, and it's otherwise too close to tell if one is within that margin. Signs are counted likewise. A percentage is null where the mean size is within the margin. Agreement between methods doesn't show that they're right.", "quantities": [{"quantity": "log10 of the forward rate per second of the first step of decomposition, or of a ceiling on it, at 300 °C", "methods_and_checks": ["Single points in Gaussian bases in the DFT code, on PBE0-D3(BJ) structures, for the single steps that a search with the learned potential OrbMol-v2 found likeliest. Saddles have transition-state theory's rates, and bonds that break without one a ceiling, from rejoining at every collision. The rates are for 10 Pa of the vapour in 100 Pa of N2, and are forward ones alone, so less is lost where the products rejoin. Surfaces, chains and routes of several steps aren't counted, and can be far faster. Against 5 measured rates of silanes' and aluminium alkyls' eliminations at high pressure, the rates were off by a mean factor of 18.1 in ωB97M-V, 19.8 in PBE0-D3(BJ) and 86.0 in r²SCAN-D4. As free-energy barriers, in ωB97M-V, 8 differences between them of over 0.2 eV (0.68 on average) were 29% off, and 100% had the right sign. So ωB97M-V missed our pass mark (tenfold, with differences under 50% off and 85% right in sign). No transition metal's rate was checked, nor the slowing at low pressure."], "members": [{"member": "Al(CH2CHCH2)(CH3)2", "note": "In ωB97M-V at 300 °C the fastest is Al(CH2CHCH2)(CH3)2 → AlH(CH3)2 + CH2CCH2, which has only a ceiling. It's for single molecules, with no oligomer counted. Its own record has doubts.", "ωB97M-V": -4.0, "PBE0-D3(BJ)": -3.8, "r²SCAN-D4": -3.0, "ωB97M(2)": -4.4, "CCSD(T)": -4.1}, {"member": "Al(CH3)2Br", "note": "In ωB97M-V at 300 °C the fastest is Al(CH3)2Br → Al(CH3)Br + CH3, which has only a ceiling. It's for single molecules, with no oligomer counted.", "ωB97M-V": -14.2, "PBE0-D3(BJ)": -12.2, "r²SCAN-D4": -11.0, "ωB97M(2)": -13.9, "CCSD(T)": -13.3}, {"member": "Al(CH3)2Cl", "note": "In ωB97M-V at 300 °C the fastest is Al(CH3)2Cl → Al(CH3)Cl + CH3, which has only a ceiling. Each channel is weighted by the share of the formula units that are in its reactant. Its own record has doubts.", "ωB97M-V": -14.7, "PBE0-D3(BJ)": -12.7, "r²SCAN-D4": -11.5, "ωB97M(2)": -14.4, "CCSD(T)": -13.8}, {"member": "Al(CH3)2Cp", "note": "In ωB97M-V at 300 °C the fastest is Al(CH3)2Cp → Al(CH3)2 + Cp, which has only a ceiling. It's for single molecules, with no oligomer counted.", "ωB97M-V": -11.8, "PBE0-D3(BJ)": -9.8, "r²SCAN-D4": -8.8, "ωB97M(2)": -11.4, "CCSD(T)": -10.6}, {"member": "Al(CH3)2F", "note": "In ωB97M-V at 300 °C the fastest is Al(CH3)2F → Al(CH3)F + CH3, which has only a ceiling. It's for single molecules, with no oligomer counted. Its own record has doubts.", "ωB97M-V": -14.7, "PBE0-D3(BJ)": -12.6, "r²SCAN-D4": -11.5, "ωB97M(2)": -14.2, "CCSD(T)": -13.7}, {"member": "Al(CH3)2I", "note": "In ωB97M-V at 300 °C the fastest is Al(CH3)2I → Al(CH3)I + CH3, which has only a ceiling. It's for single molecules, with no oligomer counted.", "ωB97M-V": -13.7, "PBE0-D3(BJ)": -11.6, "r²SCAN-D4": -10.4, "ωB97M(2)": -13.4, "CCSD(T)": -12.8}, {"member": "Al(CH3CH(CH3)O)(CH3)2", "note": "In ωB97M-V at 300 °C the fastest is Al(CH3CH(CH3)O)(CH3)2 → AlH(CH3)2 + CH3C(CH3)O, which has the rate of its saddle. It's for single molecules, with no oligomer counted.", "ωB97M-V": 0.6, "PBE0-D3(BJ)": 0.8, "r²SCAN-D4": 1.6, "ωB97M(2)": 0.2, "CCSD(T)": -0.2}, {"member": "Al(CH3CH2CH2CH2)(CH3)2", "note": "In ωB97M-V at 300 °C the fastest is Al(CH3CH2CH2CH2)(CH3)2 → AlH(CH3)2 + CH3CH2CHCH2, which has the rate of its saddle. Each channel is weighted by the share of the formula units that are in its reactant. Its own record has doubts.", "ωB97M-V": 1.9, "PBE0-D3(BJ)": 2.5, "r²SCAN-D4": 3.6, "ωB97M(2)": 1.6, "CCSD(T)": 1.7}, {"member": "Al(CH3O)(CH3)2", "note": "In ωB97M-V at 300 °C the fastest is Al(CH3O)(CH3)2 → AlH(CH3)2 + HCHO, which has the rate of its saddle. It's for single molecules, with no oligomer counted.", "ωB97M-V": -4.7, "PBE0-D3(BJ)": -4.7, "r²SCAN-D4": -4.1, "ωB97M(2)": -4.7, "CCSD(T)": -4.9}, {"member": "Al(EtCp)(CH3)2", "note": "In ωB97M-V at 300 °C the fastest is Al(EtCp)(CH3)2 → AlH(CH3)2 + cyclo[C(CHCH3)CHCHCHCH], which has only a ceiling. It's for single molecules, with no oligomer counted.", "ωB97M-V": -3.1, "PBE0-D3(BJ)": -2.1, "r²SCAN-D4": -0.8, "ωB97M(2)": -2.9, "CCSD(T)": -2.3}, {"member": "Al(Me-amd)(CH3)2", "note": "In ωB97M-V at 300 °C the fastest is Al(Me-amd)(CH3)2 → AlH(CH3)2 + CH3NC(CH3)NCH2, which has only a ceiling. It's for single molecules, with no oligomer counted. Its own record has doubts.", "ωB97M-V": -8.7, "PBE0-D3(BJ)": -8.6, "r²SCAN-D4": -7.1, "ωB97M(2)": -8.6, "CCSD(T)": -8.3}, {"member": "Al(MeCp)(CH3)2", "note": "In ωB97M-V at 300 °C the fastest is Al(MeCp)(CH3)2 → AlH(CH3)2 + cyclo[C(CH2)CHCHCHCH], which has only a ceiling. It's for single molecules, with no oligomer counted.", "ωB97M-V": -4.8, "PBE0-D3(BJ)": -3.9, "r²SCAN-D4": -2.6, "ωB97M(2)": -4.6, "CCSD(T)": -3.9}, {"member": "Al(N(CH3)2)(CH3)2", "note": "In ωB97M-V at 300 °C the fastest is Al(N(CH3)2)(CH3)2 → AlH(CH3)2 + CH3NCH2, which has the rate of its saddle. It's for single molecules, with no oligomer counted.", "ωB97M-V": -1.9, "PBE0-D3(BJ)": -1.4, "r²SCAN-D4": -0.3, "ωB97M(2)": -2.2, "CCSD(T)": -2.0}, {"member": "Al(acac)(CH3)2", "note": "In ωB97M-V at 300 °C the fastest is Al(acac)(CH3)2 → Al(CH3C(O)CHC(CH2)O)(CH3) + CH4, which has the rate of its saddle. It's for single molecules, with no oligomer counted.", "ωB97M-V": -8.2, "PBE0-D3(BJ)": -7.1, "r²SCAN-D4": -6.7, "ωB97M(2)": -8.6, "CCSD(T)": -8.1}, {"member": "Al(dmap)(CH3)2", "note": "In ωB97M-V at 300 °C the fastest is Al(dmap)(CH3)2 → Al(CH3N(CH2)CH2CH(CH3)O)(CH3) + CH4, which has the rate of its saddle. It's for single molecules, with no oligomer counted.", "ωB97M-V": -9.6, "PBE0-D3(BJ)": -7.9, "r²SCAN-D4": -5.7, "ωB97M(2)": -10.0, "CCSD(T)": -9.8}, {"member": "Al(hfac)(CH3)2", "note": "In ωB97M-V at 300 °C the fastest is Al(hfac)(CH3)2 → Al(hfac)(CH3) + CH3, which has only a ceiling. It's for single molecules, with no oligomer counted. Its own record has doubts.", "ωB97M-V": -5.3, "PBE0-D3(BJ)": -4.4, "r²SCAN-D4": -3.4, "ωB97M(2)": -5.8, "CCSD(T)": -4.5}, {"member": "Al(iPr-amd)(CH3)2", "note": "In ωB97M-V at 300 °C the fastest is Al(iPr-amd)(CH3)2 → Al(CH3)3 + CH3CH(CH3)NCNCH(CH3)CH3, which has only a ceiling. It's for single molecules, with no oligomer counted.", "ωB97M-V": -9.1, "PBE0-D3(BJ)": -7.9, "r²SCAN-D4": -5.6, "ωB97M(2)": -9.3, "CCSD(T)": -9.2}, {"member": "AlH(CH3)2", "note": "In ωB97M-V at 300 °C the fastest is AlH(CH3)2 → Al(CH2)(CH3) + H2, which has the rate of its saddle. Each channel is weighted by the share of the formula units that are in its reactant. Its own record has doubts.", "ωB97M-V": -14.0, "PBE0-D3(BJ)": -12.5, "r²SCAN-D4": -11.5, "ωB97M(2)": -13.9, "CCSD(T)": -13.2}], "agreement": {"margin": 0.5, "all methods": {"on_each_member's_sign": {"agree": 16, "disagree": 0, "too_close_to_tell": 2}, "on_each_pair's_order": {"agree": 132, "disagree": 5, "too_close_to_tell": 16}}, "PBE0-D3(BJ) against ωB97M-V": {"on_each_member's_sign": {"agree": 18, "disagree": 0}, "on_each_pair's_order": {"agree": 137, "disagree": 1, "too_close_to_tell": 15}, "mean_difference": 1.12, "mean_absolute_difference_as_percent_of_the_mean_size": 13.9, "mean_absolute_difference_in_changes_between_members_as_percent_of_their_mean_size": 13.9}, "r²SCAN-D4 against ωB97M-V": {"on_each_member's_sign": {"agree": 17, "disagree": 0, "too_close_to_tell": 1}, "on_each_pair's_order": {"agree": 133, "disagree": 4, "too_close_to_tell": 16}, "mean_difference": 2.29, "mean_absolute_difference_as_percent_of_the_mean_size": 28.4, "mean_absolute_difference_in_changes_between_members_as_percent_of_their_mean_size": 18.3}, "ωB97M(2) against ωB97M-V": {"on_each_member's_sign": {"agree": 17, "disagree": 0, "too_close_to_tell": 1}, "on_each_pair's_order": {"agree": 138, "disagree": 0, "too_close_to_tell": 15}, "mean_difference": -0.0278, "mean_absolute_difference_as_percent_of_the_mean_size": 3.7, "mean_absolute_difference_in_changes_between_members_as_percent_of_their_mean_size": 6.1}, "CCSD(T) against ωB97M-V": {"on_each_member's_sign": {"agree": 17, "disagree": 0, "too_close_to_tell": 1}, "on_each_pair's_order": {"agree": 137, "disagree": 0, "too_close_to_tell": 16}, "mean_difference": 0.389, "mean_absolute_difference_as_percent_of_the_mean_size": 7.2, "mean_absolute_difference_in_changes_between_members_as_percent_of_their_mean_size": 10.5}}}]}